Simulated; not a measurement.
{"formula": "Ba6NiAg3", "space_group": "P2_1/c", "property": "orbital make-up of the electronic states", "method": {"name": "r²SCAN, with Löwdin's projections of the states", "program": "our DFT code", "known_error": "In our tests on 61 crystals, our DFT code and VASP agreed within 0.05 eV on a centre and 1 point on a share nine times in ten, but another choice of orbitals often changes a share by 10 to 60% of itself, and typically moves a centre by 0.1 eV, or by 0.3 for an early metal's d and 0.7 for a metal's p."}, "notes": ["Our DFT code projects the states on free atoms' orbitals, made orthogonal by Löwdin's method, and our own script averages over energy, so counts and shares are approximate.", "A shell's centre is the mean energy of the middle 80% of its filled states, over all its element's atoms, and its marks are the means around their 10% and 90% points. Its count includes its share of the bonds, so a formally empty shell has one too.", "Energies are from the Fermi level, and states are counted down to −12 eV, or −17 for Ba 5p. A shell may have gaps between its marks, so its centre is a mean and needn't be a level. Weight in a distant band can pull a mark far out, and the centre too.", "Densities of states are of both spins, and are converged to about 5%, except beside narrow peaks and in dips. Those at the Fermi level are averaged over about 0.1 eV, so beside a steep edge they take in its tail.", "The rest of the states lies in shells that aren't named, such as most elements' outer s, or in no orbital, as between the atoms. Most metals' empty p shells aren't projected on, so their neighbours' counts and shares take in part of that weight.", "The empty d shell of Ba is projected on for the shares, and not for the counts.", "The d shell of Ba is wide enough to take in part of the neighbours' states, so its weight at the Fermi level can be too high.", "These states are calculated without spin–orbit coupling, which would split Ba 5p."], "structure": {"cell": {"a": 8.016, "b": 8.826, "c": 14.12, "beta": 123.09}, "sites": [["Ba", "4e", 0.0946, 0.043, 0.2402], ["Ba", "4e", 0.2344, 0.6909, 0.0713], ["Ba", "4e", 0.3771, 0.1695, 0.0646], ["Ni", "2a", 0, 0, 0], ["Ag", "2d", 0.5, 0, 0.5], ["Ag", "4e", 0.3047, 0.1111, 0.7547]], "relaxed_in": "r²SCAN", "starting_structure": "a calculated one from the Alexandria database"}, "values": {"filled_shells": {"Ba 5p": {"electrons_per_atom": 6.0, "centre_eV": -14.4, "lower_mark_eV": -14.6, "upper_mark_eV": -14.2}, "Ni 3d": {"electrons_per_atom": 9.2, "centre_eV": -1.49, "lower_mark_eV": -1.6, "upper_mark_eV": -1.4}, "Ag 4d": {"electrons_per_atom": 9.9, "centre_eV": -4.92, "lower_mark_eV": -5.2, "upper_mark_eV": -4.7}}, "states_at_the_fermi_level_per_eV_per_atom": 0.69, "mean_states_per_eV_per_atom_in_ranges_from_the_fermi_level": {"−1.5 to 0 eV": 0.8, "−0.3 to 0 eV": 0.71, "0 to 0.3 eV": 0.63, "0 to 1.5 eV": 1.31}, "shares_at_the_fermi_level_percent": {"Ba 5d": 65, "Ni 3d": 2, "Ag 4d": 1, "the rest": 32}, "states_at_the_fermi_level_per_eV_per_atom_of_its_element": {"Ba 5d": 0.75, "Ni 3d": 0.16, "Ag 4d": 0.017}}, "ground_state": {"method": "r²SCAN", "program": "our DFT code", "energy_above_hull_meV_per_atom": 65, "magnetic_order": "none"}, "notes_on_the_results": {"notes": ["Within 1.5 eV of the Fermi level the density of states, per eV and atom and averaged over about 0.1 eV, is highest (4.42) at the lower end of that range. Unaveraged, it is under 0.002, as in a gap or a very light band, from about −1.32 to −1.12 eV."]}, "run_times": {"this_property": ["Our DFT code, r²SCAN single point with density of states, 2 runs (20 atoms, 60 k-points, 384-point k-mesh for the density of states): 3.6 to 3.8 min each on 16 vCPUs (Intel Xeon).", "Of these, the runs added for the analysis of the shells (methods run: r²SCAN) used 58 vCPU-minutes.", "Of these, the runs added for the analysis of the Fermi level (methods run: r²SCAN) used 61 vCPU-minutes.", "A calculation may also rest on runs that weren't added for it."]}}